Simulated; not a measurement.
{"series": "Interstitial H at the dislocations of ZnSe", "what_changes": "the dislocation", "about": "These values are gathered from the members' own records, and the series may have further members that aren't given here. A pair of members is compared in the methods that have both. The methods disagree on it if two put it in opposite orders, each by more than any stated margin, and it's otherwise too close to tell if one is within that margin. Signs are counted likewise. A percentage is null where the mean size is within the margin. Agreement between methods doesn't show that they're right.", "quantities": [{"quantity": "the binding energy at the best place found, with the Fermi level at mid-gap unless a note says otherwise, in eV (positive for attraction)", "methods_and_checks": ["Plane-wave PAW DFT, on periodic arrays of dislocations 1 to 4 nm apart. r²SCAN relaxed the structures, and the other methods are single points. This kind of calculation missed its small check against measurements. In Si, r²SCAN binds neutral O 44% and neutral B 90% more strongly than measured, and neutral Au 53% more weakly, though measurements average over sites. A weaker check of sites, mostly against images of nitride alloys, passed with 9 of 10: in eight cases in GaN, AlN and diamond (four from one experiment) r²SCAN puts the solute on the observed side of the core, as its size alone would, and in GaN it picks the dislocation that gathers more Al, but not the one that gathers more Mg. Binding energies in other hosts, and the charge levels, are unchecked."], "members": [{"member": "30° Shockley partial (Se core)", "note": "Its charge is +1 at the core and +1 in the perfect crystal. Its record lists doubts.", "r²SCAN": 1.72, "HSE06": 1.77, "dielectric-dependent r²SCAN hybrid": 1.8}, {"member": "30° Shockley partial (Zn core)", "note": "Its charge is −1 at the core and +1 in the perfect crystal. Its record lists doubts.", "r²SCAN": 1.4, "HSE06": 1.13, "dielectric-dependent r²SCAN hybrid": 1.34}, {"member": "perfect screw dislocation (glide set)", "note": "Its charge is +1 at the core and +1 in the perfect crystal.", "r²SCAN": 0.99, "HSE06": 1.03, "dielectric-dependent r²SCAN hybrid": 1.04}], "agreement": {"margin": 0.03, "all methods": {"on_each_member's_sign": {"agree": 3, "disagree": 0}, "on_each_pair's_order": {"agree": 3, "disagree": 0}}, "HSE06 against r²SCAN": {"on_each_member's_sign": {"agree": 3, "disagree": 0}, "on_each_pair's_order": {"agree": 3, "disagree": 0}, "mean_difference": -0.06, "mean_absolute_difference_as_percent_of_the_mean_size": 8.8, "mean_absolute_difference_in_changes_between_members_as_percent_of_their_mean_size": 43.8}, "dielectric-dependent r²SCAN hybrid against r²SCAN": {"on_each_member's_sign": {"agree": 3, "disagree": 0}, "on_each_pair's_order": {"agree": 3, "disagree": 0}, "mean_difference": 0.0233, "mean_absolute_difference_as_percent_of_the_mean_size": 4.6, "mean_absolute_difference_in_changes_between_members_as_percent_of_their_mean_size": 19.2}}}]}